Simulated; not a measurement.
{"fragment": "NH2", "formula": "H2N", "covered_by": "Cl*, 8 in the cell, or 7.2 a nm²", "face": "Mo(321)", "about": "Part of a network of reactions for the thermal atomic layer deposition of Mo on itself. The slab was cut from the crystal at rev-vdW-DF2's lattice (a = 3.149 Å), and is 8.2 Å thick, with its lowest 45% of atoms held. It has narrow (110) terraces, between close-packed steps. In rev-vdW-DF2's tests of this slab with Cl, CO and an adatom, a finer k-mesh than the energies' moved an energy of adsorption by up to 0.02 eV (0.9%), a wider cell (where the site was the same) by 0.010 eV (0.5%), and more held layers by 0.007 eV (0.4%), where the percentages are of those energies' mean size.", "method": "Plane-wave PAW DFT in our DFT code. rev-vdW-DF2 made the structures and vibrations, from starts that learned potentials proposed, and r²SCAN+rVV10, optB88-vdW and RPBE are single points on those structures. optB88-vdW is close kin to rev-vdW-DF2, so their agreement shows little. RPBE has no dispersion, so it binds large fragments too weakly, to the slab and to each other. A star marks what is adsorbed. Energies are electronic, with no zero-point energy unless they say so. PET-MAD ran with D3 dispersion. The slab is Mo66, with its lowest 30 atoms held, in a cell of 1.11 nm² by 25 Å, with a dipole correction. Its k-mesh is 2×2 shifted for structures and 3×3 for energies, which are extrapolated from a Gaussian smearing of 0.2 eV. Each energy had a search for lower electronic states. rev-vdW-DF2's also tested for a magnet, and the other methods have spin only where it found one. In a bond or a structure the slab's atoms are marked (s) and the layer's (l), and z is from the slab's highest atom under the layer alone. Atoms count as bonded within 1.22 times the sum of their covalent radii plus 0.1 Å, and hollows of different stacking aren't told apart. Wavenumbers are with the slab held still, so by the reduced mass the stretch of a bond to one of its atoms is too low, by up to about half where that atom is much the lighter. The layer is held still too, so the stretch of a heavy atom's bond to one of its light atoms can be several times too low. The layer's copies are spectators, and whatever the equation names is added to them. Every structure has that same count, which stay whole on the slab but are arranged anew, and its energy is taken against the layer alone, as its own search arranged it, which needn't be the lowest way. What is added can squeeze the spectators into the rest of a small cell, which can cost more than on a wide face at this coverage. Only a metal atom that is added, bare or in a complex, may bond to spectators, and not if one of its ligands is their like. Any other bond to one counts as another species, and so as another step. Whether such a layer would form, or last at a process's temperature, isn't tested here.", "the_layer_alone_in_rev-vdW-DF2": {"copies_by_their_bonds": {"Cl to 2 Mo": 5, "Cl to 3 Mo": 3}}, "known_errors": ["Against 9 binding energies of H, O and small molecules on Ru, Rh and Ir, derived from measurements, the mean absolute error was 0.33 eV (29% of the mean size) in rev-vdW-DF2, 0.49 (43%) in r²SCAN+rVV10, 0.33 (29%) in optB88-vdW and 0.29 (25%) in RPBE. In rev-vdW-DF2, all of them were too strong. RPBE's error is mostly that of NH₃ and two alkanes, which it binds too weakly or not at all. In rev-vdW-DF2, 7 differences between them of over 0.2 eV (0.61 on average) were 25% off, and 100% had the right sign. So rev-vdW-DF2 missed our pass mark (0.2 eV and 25%, with differences under 50% off and 85% right in sign). Trends between faces are barely tested. No measured case had a halogen, a precursor or a large ligand, or was on Mo or a compound.", "That check is of clean faces. Among spectators only two values were checked, water's binding among O on Ru and CO's barrier to burning among O on Rh (with 0.44 of a layer, against the measured 0.5), and the mean absolute error was 0.18 eV (20% of the mean size) in rev-vdW-DF2, 0.33 (37%) in r²SCAN+rVV10, 0.18 (21%) in optB88-vdW and 0.27 (30%) in RPBE. These are too few for a pass.", "A lower arrangement may exist. A fragment that is no step's reactant has seldom had such a start.", "Of 161 random states and tops on covered faces, a search twice as long from another seed found one lower by over 0.1 eV for 29 (18%), by 1.12 eV at most, and only a higher one for 25. It found one for 1 of the 2 that had none.", "In 14 random cases with no spin in the narrower cells, VASP's r²SCAN+rVV10 gave the saddles' heights over their two ends within 0.008 eV of this program's on average (1.0% of their mean size), and 0.04 eV at worst."], "search": "The learned potential PET-MAD relaxed 68 starts, and then 32 changes to the lowest. Some were set aside, as it bonded to a spectator (6 starts). Another learned potential relaxed the lowest again. DFT relaxed 3 of the proposed structures.", "reaction": "NH3(g) → NH2* + 0.5 H2(g)", "its_energy_eV": {"covered": {"rev-vdW-DF2": -1.28, "r²SCAN+rVV10": -1.4, "optB88-vdW": -1.29, "RPBE": -0.67, "range": "0.73 eV, 63% of their mean size (0.12 eV without RPBE)", "signs": "agree"}, "clean": {"rev-vdW-DF2": -1.72, "r²SCAN+rVV10": -1.87, "optB88-vdW": -1.75, "RPBE": -1.31}}, "rise_from_the_clean_face_eV": {"rev-vdW-DF2": 0.44, "r²SCAN+rVV10": 0.47, "optB88-vdW": 0.46, "RPBE": 0.64, "range": "0.20 eV, 40% of their mean size (0.03 eV without RPBE)", "signs": "agree"}, "in_rev-vdW-DF2": {"bonded": "N to 2 Mo", "bonded_on_the_clean_face": "N to 2 Mo", "bonds_to_the_slab_Å": {"N1–Mo(s)": [2.12, 2.13]}, "own_bonds_Å": {"N1–H2": 1.03, "N1–H3": 1.03}, "bader_charge_e": -0.43, "bader_charges_e": {"N1": -1.17, "H2": 0.37, "H3": 0.37}, "work_function_eV": {"the_layer_alone": 5.08, "with_it": 4.92}, "wavenumbers_cm-1": "163 392 505 604 626 771 1491 3320 3401", "to_the_nearest_spectators_Å": ["H2–Cl(l) 3.03", "N1–Cl(l) 3.05", "N1–Cl(l) 3.06"], "structure_Å": "N1 0.00 0.00 1.38; H2 0.69 0.75 1.45; H3 -0.27 -0.27 2.33; Mo(s) 0.47 -1.48 -0.06; Mo(s) -1.57 0.34 -0.03; Cl(l) 3.54 0.01 0.73; Cl(l) 1.04 -2.81 1.95; Cl(l) -2.86 0.92 1.97"}, "run_times": ["a search for a fragment's layers with the learned potential PET-MAD (84 atoms): 1,745 s on 16 vCPUs (AMD EPYC).", "anneals by molecular dynamics, and relaxations with a learned potential, and not DFT (74 atoms): 164 s on one shared H100.", "relaxations with a learned potential, and not DFT, 2 runs (74 to 77 atoms): 1 s each on one shared H100.", "rev-vdW-DF2 relaxation of a slab in our DFT code, 8 runs (74 to 77 atoms): 62 to 459 s each on 16 vCPUs (AMD EPYC, Intel Xeon).", "rev-vdW-DF2 single point on a slab in our DFT code, with a search for lower electronic states, 3 runs (74 to 77 atoms): 23 to 1,063 s each on 16 vCPUs (AMD EPYC, Intel Xeon).", "a search for a fragment's poses with the learned potential PET-MAD (69 atoms): 84 s on 16 vCPUs (AMD EPYC).", "a search for a fragment's poses among spectators with the learned potential PET-MAD (77 atoms): 200 s on 16 vCPUs (Intel Xeon).", "r²SCAN+rVV10 single point on a slab in our DFT code, with a search for lower electronic states, 2 runs (74 to 77 atoms): 155 to 201 s each on 16 vCPUs (AMD EPYC).", "optB88-vdW single point on a slab in our DFT code, with a search for lower electronic states, 2 runs (74 to 77 atoms): 78 to 187 s each on 16 vCPUs (AMD EPYC, Intel Xeon).", "RPBE single point on a slab in our DFT code, with a search for lower electronic states, 2 runs (74 to 77 atoms): 41 to 65 s each on 16 vCPUs (AMD EPYC).", "rev-vdW-DF2 force constants of an adsorbate by finite differences in our DFT code (77 atoms): 393 s on 16 vCPUs (AMD EPYC)."]}